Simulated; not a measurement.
{"film": "Co", "face": "Co(0001)", "precursor": "CoCp(CO)2", "co_reactants": ["O3"], "abbreviations": {"CpH": "cyclopentadiene, C5H6", "Cp": "cyclopentadienyl, C5H5"}, "about": "A calculated cycle of thermal atomic layer deposition (ALD), in growth on one face of the film itself, so it says nothing of nucleation on another material. Its values are calculated, and use a measurement only where they say so. The precursor and the process may never have been tried, and volatility wasn't calculated. * marks an adsorbed species, (g) a gas and (s) a solid. Formulas show which atoms are joined, and no multiple bonds.", "caveat": "In rev-vdW-DF2's tests of this slab with Cl, CO and an adatom, a finer k-mesh than the energies' moved an energy of adsorption by up to 0.02 eV (1.2%), a wider cell (where the site was the same) by 0.01 eV (0.7%), and more held layers by 0.02 eV (0.9%), where the percentages are of those energies' mean size. r²SCAN+rVV10 makes the clean slab a stronger magnet than rev-vdW-DF2 does (1.80 μB an atom against 1.67), and can stand apart on it: counted from CH₄ and H₂, it puts a C atom 0.67 eV higher, against at most 0.13 on the pure metals without spin.", "series": ["Thermal ALD on Co(0001) with O3, in which the metal's precursor changes", "Thermal ALD on Co(0001) from CoCp(CO)2, in which the co-reactant changes", "Thermal ALD from CoCp(CO)2 and O3, in which the film or its face changes"], "conditions": "CoCp(CO)2 at 10 Pa for 2 s, then O3 at 100 Pa for 10 s, each followed by 5 s in vacuum.", "method": {"slab": "The slab was cut from the crystal at rev-vdW-DF2's lattice (a = 2.478, c = 4.003 Å), and is 6.0 Å thick, with its lowest 50% of atoms held. It's a magnet in rev-vdW-DF2, with up to 1.7 μB on an atom, and the learned potentials that proposed its structures take no spin.", "dft": "Plane-wave PAW DFT in our DFT code. Each adsorbed fragment and each step was calculated alone on a slab about 11 to 14 Å wide. Learned potentials proposed poses and paths, and rev-vdW-DF2 gave the structures and the adsorbates' harmonic vibrations. r²SCAN+rVV10, optB88-vdW and RPBE are single points on those. optB88-vdW is close kin to rev-vdW-DF2, so their agreement shows little. RPBE has no dispersion, and can leave a molecule unbound on those structures, which acts as a false barrier to its landing, so its kinetics means little for bulky precursors.", "network": "The steps were listed by rule: the loss of each ligand, the scissions of small fragments, chosen transfers of H and of ligands, and the ways to volatile products. A step outside that list may be faster. A metal complex or silane that any of our cycles doses is taken only in the pose in which it lands, even where a step makes it on the face. Some have a form that is lower by 0.2 to about 2 eV, so such a step can be far too slow. A larger ligand breaks down only by the one or two routes that a rough search with the learned potential PET-MAD found easiest, and takes H in one order. That choice matters: for one Ru precursor, adding other cycles' carbon fragments cut the growth 7 to 600 times, and the precursor's own deposition thousands of times.", "rates": "Harmonic transition-state theory, on the adsorbates' own modes less a saddle's lowest, with those under 50 cm⁻¹ raised to that, and ideal gases with their full entropy. There's no tunnelling, and equivalent paths count once. Diffusion and a molecule's landing in its adsorbed state are assumed to have no barrier. An atom joins or leaves a solid, with no barrier, as a bare adatom. On a flat face a lone one usually lies well above the solid, so the last ligand may leave more easily at a real step or island. A metal atom can also do so with one of the face's O, as at a kink, and in a further run with one halogen. Either can give etching, which may or may not be real. Where DFT's layers of a compound film's own elements, or of Al or Zn, gather into islands, atoms also pass straight between those and the solids, which can speed etching as well as growth, though a step's values are a lone adatom's. Other atoms first have to leave theirs.", "simulation": "Our own mean-field rate equations, with 15 sites a nm² and nothing fitted to measurements, ran from the clean face for up to 100 cycles. Residues can go on building up for thousands, so even a growth that isn't marked as still changing may later fall, or stop. By-products never return, one with a metal, Si or B but no C or H leaves no faster than its vapour pressure in that functional allows (where it isn't also a reactant, and the calculated solids and 100 Pa of O2 can make it up; RPBE's is often many powers of ten above the others', and can give false etching), and the face keeps its structure. In a cycle, residues stay on top and block the face, and a solid that their chemical potentials favour is only noted. The precursor was also run by itself, on the steps that all its cycles on this face share, and once more with its metal's carbides, nitrides, oxides and phosphides free to grow and one atomic layer of the film within reach. Any carbon of its own can also become graphite, with no barrier, in a third such run, and in no other. In those three its own O, and its N except on a nitride, are crowded as its other fragments are. No other solid has a surface of its own, so the model can miss the growth of an oxide that ends a real window. The cycles ended sooner only where they repeated exactly, or were very slow to integrate. Any others are marked as still changing if their deposit varied by over 5% plus 0.005 atoms a nm² in the last 30, unless they swing. A swing's mean can depend on the time steps. Bare foreign adatoms that are under 1e-20 a site name no solid, unless the face also holds islands of them, or bare carbon chains.", "crowding": "A fragment's binding weakens as in DFT's layers of it, or of one with the same two or more atoms other than H, and steeply beyond the densest, which a small cell can make too sharp for a large ligand. Any other, and NH3, is raised by the layer's spreading pressure times its van der Waals footprint, and if it's volatile by at most its binding. Any attraction in DFT's layers is left out, unless single atoms gather into islands. A gas with a calculated vapour pressure counts as volatile above 1e-4 Pa, a sharp switch that can itself start or stop the growth. Only this cycle's own layers lend their curves, so another cycle on this face may crowd the same fragment differently. A molecule that may lie on top of the layer takes almost no room, so one that evaporates slowly can pile up past a layer. A metal complex's saddle is raised as its reactants are, and any other by the mean of its two sides. There are no hydrogen bonds between unlike species, so NH3 and H2O are hindered too much. In 5678 of our rev-vdW-DF2 calculations of a fragment or a saddle in a layer of another, made after this rule was chosen, the mean rise was 0.52 eV, and 0.80 eV by this rule, whose mean error was 0.50 eV (77% of the rises' mean size). 40% of those layers were of O, CO, Cl or F, and 75% on pure metals. A full layer can jam, since a step's products need their whole size in it, which can give a false lack of growth. Growth can be very sensitive to those sizes: making one residue 7% smaller cut one cycle's a hundredfold, and giving fragments that differ only in H their own sizes, in place of one, moved some onsets by over 200 K, in several functionals alike. The model also assumes that H crowds only H, that bare metal atoms crowd only each other, that a co-reactant's own O, N, halogen, Si, B, Al or Zn species crowd only each other (but for O beside a halide or oxide precursor), and that all the rest crowd each other. In DFT's layers those groups do crowd each other. The assumption stands in for a real layer's defects and for reactions on top of it, so the groups' amounts can add up to more than a real face holds. One further run has a single group. Where a layer was calculated in two cells, and its lone fragment binds more strongly in the wider one than in the narrower, that gain is left out, as is any smaller repulsion."}, "checks_against_measurements": ["This model missed our pass mark against published processes (70% of each outcome right, and temperatures within 50 K, better than guessing their median and 75% in order). So did an earlier version, whose cases guided its changes. It ran at its own doses, on flat faces, and is fitted to no case, but wasn't built blind to any. Growth counted, self-limited or not, at any temperature that the paper tried, unless one foreign solid stayed favoured. The figures are rev-vdW-DF2's. Its new cases are too few for a pass. Of 6 processes that grew the metal, it grew it in 3, but all of those are just old cases with one more dose. In 6 that grew an oxide or a nitride, it grew no metal, but nothing else either. For 7 precursors, its temperatures of decomposition were a mean 219 K from the published ones (42% of the absolute temperature; +162 K with its sign), or 120 K (23%; +40 K) if their carbon can become graphite, against 85 K for guessing their median. Many of the published ones are only upper bounds, and one is disputed. On the old cases, which are no test of the changes, it grew the metal in 19 of the 24 that did (RPBE in 4, and rev-vdW-DF2 in 2 if every adsorbate crowds every other), and wrongly in 3 of the 11 that didn't. It was off by 78 K (16%; +58 K) in 18 lowest reported temperatures of growth, against 47 K for guessing, and by 267 K (50%; +255 K) in 8 of decomposition, or 126 K (24%; +37 K) with graphite, against 86 K. Temperatures outside 50 to 650 °C count as those ends, and without graphite 9 of the 15 precursors didn't decompose below 650 °C. Most of the processes that grew the metal burn the ligands of Ru, Rh or Ir, and none confirms the model's growth from a chloride, or of a silicide or an aluminide.", "The model also missed our pass mark on published processes for Co, Cu, Ni, Pt, W and four nitrides, with no silicide or aluminide among them. They were listed beforehand, but the model was then changed after runs on closely related cycles, and a few weren't calculated. In rev-vdW-DF2 it grew the metal in 13 of 15 that did (7 if every adsorbate crowds every other, and 4 in RPBE), though two of those were only a Cu precursor's own decomposition. The count stayed at 13 until more of nitrogen's steps were added, which made it 14, but that came after these results had been seen, so the gain is no test. It grew the metal in just 2 of 12 more that had been set aside as poorer tests. It grew a conducting nitride in 2 of 10 that did, and only from 450 °C. Of 28 that gave an oxide, another nitride or nothing, it wrongly grew the conductor in 11 (4 with that crowding), and nothing in 14. With O₂ or O₃ as the only co-reactant, all 12 processes of Co, Cu, Ni and W really gave oxides, but it gave the metal in 7. It was off by a mean 122 K (23% of the absolute temperature; +89 K with its sign) in 11 lowest reported temperatures of growth, most of all on the nitrides, against 79 K for guessing their median. In 11 temperatures of decomposition, many only bounds and none on Cu or Ni, it was off by 264 K (51%; +264 K), or 135 K (26%; +84 K) with graphite, against 66 K. Those figures count as 650 °C the 2 that didn't grow below that, and the 7 that didn't decompose (1 with graphite).", "Against the tabulated enthalpies of 26 whole reactions of 12 precursors (halides, carbonyls and RuO₄), for each molecule of precursor, the mean absolute error was 1.57 eV (47% of the mean size) in rev-vdW-DF2, 1.59 (47%) in r²SCAN+rVV10, 1.94 (57%) in optB88-vdW and 1.76 (52%) in RPBE. Every one was too far uphill in every method, so the methods' spread doesn't show this error. VASP repeated three of them in all but RPBE, and was a further 0.05 to 0.36 eV uphill (2% to 13% of the error). In rev-vdW-DF2, 93 differences between them of over 0.3 eV (5.1 on average) were 15% off, and 95% had the right sign. So rev-vdW-DF2 missed our pass mark (0.5 eV and 15%). For 3 that burn two precursors' ligands, the mean absolute error was 5.53 eV (8.9% of the mean size) in rev-vdW-DF2, 4.46 (7.1%) in r²SCAN+rVV10, 5.67 (9.1%) in optB88-vdW and 4.88 (7.8%) in RPBE. So rev-vdW-DF2 missed our pass mark (the same).", "Against 15 barriers of small molecules on Ru, Rh, Ir and NiAl, derived from measurements (three are those of functionals that match molecular beams, one of them RPBE), the mean absolute error was 0.41 eV (46% of the mean size) in rev-vdW-DF2, 0.50 (55%) in r²SCAN+rVV10, 0.35 (39%) in optB88-vdW and 0.16 (18%) in RPBE. On average rev-vdW-DF2 put the 7 from the gas 0.56 eV (77%) too low, the 5 splittings on the surface 0.29 eV (31%) too low and the 3 recombinations 0.28 eV (22%) too high. In rev-vdW-DF2, 29 differences between them of over 0.2 eV (0.87 on average) were 58% off, and 86% had the right sign. So rev-vdW-DF2 missed our pass mark (0.2 eV and 25%, with differences under 50% off and 85% right in sign). RPBE met it. Trends between faces are barely tested. No measured case had a halogen, a precursor or a large ligand, or was on Mo or a silicide.", "Against 9 binding energies of H, O and small molecules on Ru, Rh and Ir, derived from measurements, the mean absolute error was 0.33 eV (29% of the mean size) in rev-vdW-DF2, 0.49 (43%) in r²SCAN+rVV10, 0.33 (29%) in optB88-vdW and 0.29 (25%) in RPBE. In rev-vdW-DF2, all of them were too strong. RPBE's error is mostly that of NH₃ and two alkanes, which it binds too weakly or not at all. In rev-vdW-DF2, 7 differences between them of over 0.2 eV (0.61 on average) were 25% off, and 100% had the right sign. So rev-vdW-DF2 missed our pass mark (0.2 eV and 25%, with differences under 50% off and 85% right in sign). Trends between faces are barely tested. No measured case had a halogen, a precursor or a large ligand, or was on Mo or a compound."], "this_network": {"fragments": 82, "steps": {"with a saddle": 136, "with no saddle on their lowest proposed path": 2, "with an estimated top": 6, "dropped, since a fragment of theirs falls apart by itself": 1}, "layers": 12}, "how_steps_are_given": "Each functional's list is the reaction energy and the barrier (electronic, in eV), and log10 of the rate constant per second at 200, 300 and 400 °C. All are for the bare face, and count from reactants that lie apart, so crowding changes them. A rate is the constant times each reactant's coverage, and a landing's is for one site at its dose's pressure. The bonds and the prefactor are rev-vdW-DF2's, and the prefactor goes with the electronic barrier at 300 °C. The lists of fastest steps rank only scissions, chosen transfers and desorption, and not additions or most other reverse steps, which may be faster.", "cycle": {"simulation": "rev-vdW-DF2's at 300 °C", "outcome": "self-limited growth", "its last cycle's balance for each Co atom, to two figures, without traces but with side reactions, which an endless supply of gas can make huge": "CoCp(CO)2(g) + 4.2e+06 O3(g) → Co(s) + 0.089 CpH(g) + 5.9 CO2(g) + 0.56 CO(g) + 2.1 H2(g) + 6.3e+06 O2(g) + 0.11 H2O(g)", "route": "One closed route along that cycle's net flows, for one unit of Co. Others run beside it, so its net reaction needn't be the balance.", "net": {"reaction": "CoCp(CO)2(g) + 4 O3(g) → Co(s) + 7 CO2(g) + 5/2 H2(g)", "electronic energy, and free energy at 200, 300 and 400 °C with each gas at 1 bar, in eV": {"rev-vdW-DF2": [-30.22, -32.98, -33.51, -34.04], "r²SCAN+rVV10": [-31.98, -34.74, -35.27, -35.8], "optB88-vdW": [-30.54, -33.3, -33.83, -34.36], "RPBE": [-30.57, -33.33, -33.86, -34.39]}, "agreement": "The functionals agree on the sign at 300 °C, where they differ by up to 1.76 eV, or 5% of its mean size.", "by_other_methods": {"about": "Enthalpy at 298 K, partly from measurement. The gases and the solid's free atoms are in each method, in Gaussians, with rev-vdW-DF2's vibrations. The atoms condense by their elements' measured enthalpies of sublimation (CRC Handbook, 2000), and a compound forms from its elements in rev-vdW-DF2. It has no spin–orbit coupling, whose lowering of a heavy atom would put deposition further downhill. No rate or simulation uses it. Against the tabulated enthalpies of 12 reductions of gaseous halides and oxides by H₂, the mean absolute error was 0.46 eV (20% of the mean size) in ωB97M-V, 0.55 (23%) in ωB97M(2) and 0.35 (15%) in CCSD(T). So ωB97M-V missed our pass mark (0.5 eV and 15%). On the 26 reactions by which the slabs' methods were checked, the mean absolute error was 0.72 eV (21% of the mean size) in ωB97M-V, 0.85 (25%) in ωB97M(2) and 0.32 (9.4%) in CCSD(T). On the 3 that burn ligands, the mean absolute error was 1.68 eV (2.7% of the mean size) in ωB97M-V, 1.68 (2.7%) in ωB97M(2) and 0.32 (2.1%) in CCSD(T) (on the 1 that gave a value). No scored case had Rh or Ir. The double hybrid ωB97M(2) can break down on Ni and Co complexes: it gives 4.0 eV for Ni(CO)4 → Ni + 4 CO, over twice CCSD(T)'s 1.9. No scored case had Co.", "enthalpy_at_25_°C_eV": {"ωB97M-V": -34.69, "ωB97M(2)": -31.7}}}, "doses": [{"dose": "CoCp(CO)2", "sum": "CoCp(CO)2(g) + 2 O* → Co(s) + CCHCC* + 2 CO2(g) + 2 H2(g) + C*", "steps": [{"step": "CoCp(CO)2(g) → CoCp(CO)2*", "rev-vdW-DF2": [-2.57, 0.0, 3.8, 3.7, 3.7], "r²SCAN+rVV10": [-2.7, 0.0, 3.8, 3.7, 3.7], "optB88-vdW": [-2.45, 0.0, 3.8, 3.7, 3.7], "RPBE": [-0.46, 0.0, 2.6, 1.9, 1.4]}, {"step": "CoCp(CO)2* → CoCp(CO)* + CO*", "rev-vdW-DF2": [-0.28, 0.16, 11.4, 11.7, 11.9], "r²SCAN+rVV10": [-0.15, 0.21, 10.9, 11.3, 11.5], "optB88-vdW": [-0.33, 0.13, 11.7, 12.0, 12.1], "RPBE": [-0.56, 0.12, 11.9, 12.1, 12.2], "bonds_at_the_saddle": "Co–C 2.24 Å", "log10_prefactor": 13.1}, {"step": "CoCp(CO)* → Co(Cp)* + CO*", "rev-vdW-DF2": [0.2, 0.35, 9.2, 9.9, 10.4], "r²SCAN+rVV10": [0.2, 0.41, 8.5, 9.3, 9.9], "optB88-vdW": [0.16, 0.29, 9.8, 10.4, 10.8], "RPBE": [0.03, 0.27, 10.1, 10.6, 11.0], "bonds_at_the_saddle": "Co–C 2.51 Å", "log10_prefactor": 13.0}, {"step": "Co(Cp)* → Co* + (Cp)*", "rev-vdW-DF2": [0.11, 0.52, 7.3, 8.1, 8.6], "r²SCAN+rVV10": [0.1, 0.55, 7.0, 7.9, 8.5], "optB88-vdW": [0.24, 0.66, 5.8, 6.9, 7.6], "RPBE": [0.72, 1.23, -0.3, 1.8, 3.3], "bonds_at_the_saddle": "Co–C 2.63 Å", "log10_prefactor": 12.6}, {"step": "(Cp)* → CHCHCHCHCH*", "rev-vdW-DF2": [0.26, 0.79, 4.8, 6.2, 7.1], "r²SCAN+rVV10": [0.16, 0.94, 3.3, 4.9, 6.0], "optB88-vdW": [0.36, 0.86, 4.1, 5.6, 6.6], "RPBE": [0.47, 0.93, 3.3, 4.9, 6.1], "bonds_at_the_saddle": "C–C 2.02 Å", "log10_prefactor": 13.1}, {"step": "CHCHCHCHCH* → CHCHCHCHC* + H*", "rev-vdW-DF2": [-0.18, 0.32, 10.5, 11.0, 11.4], "r²SCAN+rVV10": [0.11, 0.69, 6.6, 7.8, 8.6], "optB88-vdW": [-0.21, 0.32, 10.5, 11.0, 11.4], "RPBE": [-0.18, 0.37, 10.0, 10.6, 11.0], "bonds_at_the_saddle": "C–H 1.63 Å", "log10_prefactor": 13.9}, {"step": "CHCHCHCHC* → CHCHCCHC* + H*", "rev-vdW-DF2": [0.07, 0.57, 8.5, 9.3, 9.9], "r²SCAN+rVV10": [0.12, 0.66, 7.5, 8.5, 9.2], "optB88-vdW": [0.15, 0.66, 7.5, 8.5, 9.2], "RPBE": [0.22, 0.74, 6.7, 7.8, 8.6], "bonds_at_the_saddle": "C–H 1.63 Å", "log10_prefactor": 14.3}, {"step": "CHCHCCHC* → CHCCHC* + CH*", "rev-vdW-DF2": [0.11, 1.13, 1.8, 3.9, 5.3], "r²SCAN+rVV10": [0.35, 1.35, -0.5, 1.9, 3.6], "optB88-vdW": [0.16, 1.21, 1.0, 3.2, 4.7], "RPBE": [0.17, 1.21, 0.9, 3.1, 4.7], "bonds_at_the_saddle": "C–C 1.97 Å", "log10_prefactor": 13.8}, {"step": "CHCCHC* → CCHCC* + H*", "rev-vdW-DF2": [0.37, 1.17, 2.4, 4.4, 5.8], "r²SCAN+rVV10": [0.25, 1.31, 0.9, 3.1, 4.7], "optB88-vdW": [0.38, 1.19, 2.2, 4.2, 5.6], "RPBE": [0.41, 1.26, 1.5, 3.6, 5.1], "bonds_at_the_saddle": "C–H 1.69 Å", "log10_prefactor": 14.7}, {"step": "CO* + O* → CO2*", "times": "2", "rev-vdW-DF2": [1.2, 1.43, -2.2, 0.5, 2.4], "r²SCAN+rVV10": [1.07, 1.16, 0.7, 2.8, 4.4], "optB88-vdW": [1.15, 1.41, -2.0, 0.6, 2.5], "RPBE": [0.49, 1.3, -0.8, 1.6, 3.3], "bonds_at_the_saddle": "O–C 1.59 Å", "log10_prefactor": 13.0}, {"step": "CO2* → CO2(g)", "times": "2", "rev-vdW-DF2": [0.16, 0.16, 12.5, 12.6, 12.7], "r²SCAN+rVV10": [0.23, 0.23, 11.7, 12.0, 12.1], "optB88-vdW": [0.21, 0.21, 11.9, 12.1, 12.3], "RPBE": [-0.07, 0.0, 13.0, 13.1, 13.1], "log10_prefactor": 14.0}, {"step": "CH* → C* + H*", "rev-vdW-DF2": [0.28, 1.03, 3.3, 5.1, 6.3], "r²SCAN+rVV10": [0.4, 1.22, 1.3, 3.4, 4.9], "optB88-vdW": [0.33, 1.09, 2.7, 4.5, 5.9], "RPBE": [0.44, 1.2, 1.6, 3.6, 5.1], "bonds_at_the_saddle": "C–H 1.66 Å", "log10_prefactor": 14.2}, {"step": "2 H* → H2*, with no saddle by assumption", "times": "2", "note": "Many starts of H2* fell apart as they relaxed on the learned potential PET-MAD, so the simulation lets it split and rejoin with no saddle, beside any path that has one. DFT didn't test that.", "reaction_energy_eV": {"rev-vdW-DF2": 0.81, "r²SCAN+rVV10": 0.94, "optB88-vdW": 0.78, "RPBE": 0.78}}, {"step": "H2* → H2(g)", "times": "2", "rev-vdW-DF2": [0.29, 0.29, 11.6, 12.0, 12.3], "r²SCAN+rVV10": [0.34, 0.34, 11.0, 11.6, 11.9], "optB88-vdW": [0.22, 0.22, 12.4, 12.7, 12.9], "RPBE": [0.02, 0.02, 13.0, 13.1, 13.1], "log10_prefactor": 14.6}, {"step": "Co* → Co(s)", "reaction_energy_eV": {"rev-vdW-DF2": -1.03, "r²SCAN+rVV10": -0.95, "optB88-vdW": -0.98, "RPBE": -0.94}}]}, {"dose": "O3", "sum": "CCHCC* + 4 O3(g) + C* → 5 CO2(g) + 1/2 H2(g) + 2 O*", "steps": [{"step": "CCHCC* → CHC* + C2*", "rev-vdW-DF2": [0.23, 1.18, 1.1, 3.3, 4.8], "r²SCAN+rVV10": [0.07, 1.17, 1.2, 3.4, 4.9], "optB88-vdW": [0.24, 1.2, 0.9, 3.1, 4.6], "RPBE": [0.28, 1.25, 0.4, 2.7, 4.3], "bonds_at_the_saddle": "C–C 1.99 Å", "log10_prefactor": 13.7}, {"step": "O3(g) → 3 O*", "times": "4", "note": "No minimum was found for O3*, whose pieces stand for it.", "rev-vdW-DF2": [-9.59, 0.0, 5.1, 5.0, 5.0], "r²SCAN+rVV10": [-10.3, 0.0, 5.1, 5.0, 5.0], "optB88-vdW": [-9.73, 0.0, 5.1, 5.0, 5.0], "RPBE": [-8.24, 0.0, 5.1, 5.0, 5.0]}, {"step": "CHC* + O* → CHCO*", "rev-vdW-DF2": [0.42, 1.87, -6.5, -3.1, -0.6], "r²SCAN+rVV10": [0.45, 2.01, -8.1, -4.3, -1.7], "optB88-vdW": [0.45, 1.89, -6.7, -3.3, -0.8], "RPBE": [0.21, 1.84, -6.2, -2.8, -0.4], "bonds_at_the_saddle": "C–O 1.80 Å", "log10_prefactor": 13.4}, {"step": "CHCO* → CO* + CH*", "rev-vdW-DF2": [-0.47, 0.44, 8.9, 9.7, 10.2], "r²SCAN+rVV10": [-0.01, 0.66, 6.5, 7.7, 8.5], "optB88-vdW": [-0.53, 0.42, 9.1, 9.8, 10.3], "RPBE": [-0.51, 0.37, 9.6, 10.3, 10.7], "bonds_at_the_saddle": "C–C 1.76 Å", "log10_prefactor": 13.5}, {"step": "C2* + O* → CCO*", "rev-vdW-DF2": [-0.07, 1.82, -6.0, -2.6, -0.3], "r²SCAN+rVV10": [0.1, 2.09, -8.9, -5.0, -2.3], "optB88-vdW": [-0.12, 1.86, -6.3, -2.9, -0.5], "RPBE": [-0.59, 1.84, -6.2, -2.8, -0.4], "bonds_at_the_saddle": "C–O 1.77 Å", "log10_prefactor": 13.4}, {"step": "CCO* → CO* + C*", "rev-vdW-DF2": [-0.18, 0.66, 6.0, 7.2, 8.0], "r²SCAN+rVV10": [0.4, 1.04, 1.9, 3.8, 5.1], "optB88-vdW": [-0.12, 0.72, 5.4, 6.6, 7.5], "RPBE": [0.2, 0.88, 3.6, 5.2, 6.3], "bonds_at_the_saddle": "C–C 1.79 Å", "log10_prefactor": 12.9}, {"step": "CH* + O* → HCO*", "rev-vdW-DF2": [0.82, 1.47, -2.3, 0.4, 2.4], "r²SCAN+rVV10": [0.61, 1.36, -1.2, 1.3, 3.1], "optB88-vdW": [0.83, 1.5, -2.7, 0.1, 2.1], "RPBE": [0.67, 1.46, -2.2, 0.5, 2.4], "bonds_at_the_saddle": "C–O 1.78 Å", "log10_prefactor": 13.3}, {"step": "HCO* → CO* + H*", "rev-vdW-DF2": [-1.08, 0.18, 11.8, 12.1, 12.3], "r²SCAN+rVV10": [-1.0, 0.28, 10.7, 11.2, 11.5], "optB88-vdW": [-1.05, 0.18, 11.8, 12.0, 12.3], "RPBE": [-1.19, 0.15, 12.1, 12.3, 12.5], "bonds_at_the_saddle": "C–H 1.12 Å", "log10_prefactor": 13.6}, {"step": "C* + O* → CO*", "times": "2", "rev-vdW-DF2": [-0.54, 1.74, -5.0, -1.8, 0.5], "r²SCAN+rVV10": [-0.79, 1.6, -3.5, -0.6, 1.5], "optB88-vdW": [-0.55, 1.76, -5.2, -1.9, 0.4], "RPBE": [-0.97, 1.66, -4.1, -1.0, 1.1], "bonds_at_the_saddle": "C–O 1.80 Å", "log10_prefactor": 13.5}, {"step": "CO* + O* → CO2*", "times": "5", "values": "as above"}, {"step": "CO2* → CO2(g)", "times": "5", "values": "as above"}, {"step": "2 H* → H2*, with no saddle by assumption", "times": "1/2", "values": "as above"}, {"step": "H2* → H2(g)", "times": "1/2", "values": "as above"}]}]}, "competing_reactions": {"fastest_steps_of_each_reactant_and_ligand": {"CoCp(CO)2*": [{"step": "CoCp(CO)2* → CoCp(CO)* + CO*", "values": "as above"}, {"step": "CoCp(CO)2* → Co(cyclo[CCHCHCHCH])(CO)2* + H*", "rev-vdW-DF2": [-0.09, 0.84, 5.9, 7.3, 8.2], "r²SCAN+rVV10": [-0.01, 0.93, 5.1, 6.5, 7.6], "optB88-vdW": [0.01, 0.95, 4.8, 6.3, 7.4], "RPBE": [0.47, 1.12, 3.0, 4.9, 6.1], "bonds_at_the_saddle": "C–H 1.59 Å", "log10_prefactor": 14.7}, {"step": "CoCp(CO)2* + O* → CoCp(CO)* + CO2*", "note": "Its top isn't a converged saddle, but is held where a learned potential's was.", "rev-vdW-DF2": [0.91, 0.94, 3.2, 5.0, 6.2], "r²SCAN+rVV10": [0.93, 0.93, 4.6, 6.2, 7.3], "optB88-vdW": [0.82, 0.89, 3.7, 5.4, 6.6], "RPBE": [-0.07, 0.63, 6.5, 7.7, 8.6], "log10_prefactor": 13.3}, {"step": "CoCp(CO)2* → CoCp(CO)2(g)", "rev-vdW-DF2": [2.57, 2.57, -8.3, -3.6, -0.3], "r²SCAN+rVV10": [2.7, 2.7, -9.7, -4.7, -1.3], "optB88-vdW": [2.45, 2.45, -7.0, -2.5, 0.6], "RPBE": [0.46, 0.46, 13.0, 13.1, 13.1], "log10_prefactor": 19.0}], "(Cp)*": [{"step": "(Cp)* → CHCHCHCHCH*", "values": "as above"}, {"step": "(Cp)* → cyclo[CCHCHCHCH]* + H*", "rev-vdW-DF2": [0.62, 1.12, 3.0, 4.9, 6.2], "r²SCAN+rVV10": [0.69, 1.36, 0.4, 2.7, 4.4], "optB88-vdW": [0.66, 1.16, 2.5, 4.5, 5.8], "RPBE": [0.69, 1.21, 2.0, 4.0, 5.5], "bonds_at_the_saddle": "C–H 1.81 Å", "log10_prefactor": 14.7}, {"step": "(Cp)* + O* → cyclo[CCHCHCHCH]* + OH*", "rev-vdW-DF2": [0.93, 1.4, -0.5, 1.8, 3.5], "r²SCAN+rVV10": [0.81, 1.21, 1.5, 3.5, 5.0], "optB88-vdW": [0.95, 1.45, -1.1, 1.4, 3.2], "RPBE": [0.93, 1.43, -0.8, 1.6, 3.3], "bonds_at_the_saddle": "C–H 1.54 Å, H–O 1.16 Å", "log10_prefactor": 14.2}], "CO*": [{"step": "CO* → CO(g)", "rev-vdW-DF2": [1.79, 1.79, -2.8, 0.4, 2.6], "r²SCAN+rVV10": [1.69, 1.69, -1.8, 1.2, 3.3], "optB88-vdW": [1.71, 1.71, -2.0, 1.0, 3.2], "RPBE": [1.22, 1.22, 3.2, 5.3, 6.8], "log10_prefactor": 16.1}, {"step": "CO* → C* + O*", "rev-vdW-DF2": [0.54, 2.28, -11.9, -7.7, -4.8], "r²SCAN+rVV10": [0.79, 2.39, -13.0, -8.7, -5.6], "optB88-vdW": [0.55, 2.31, -12.1, -7.9, -5.0], "RPBE": [0.97, 2.62, -15.5, -10.7, -7.3], "bonds_at_the_saddle": "C–O 1.80 Å", "log10_prefactor": 12.4}]}, "the_precursor_alone": {"about": "One dose and purge of the precursor on the clean face at 400 °C, in rev-vdW-DF2's simulation.", "gases_given_off_less_taken_up_per_nm2": {"CO(g)": 6.7, "H2(g)": 6.7, "CoCp(CO)2(g)": -3.4, "C2H2(g)": 0.14, "CpH(g)": 0.016}, "left_on_each_nm2": {"C*": 4.0, "CCHCC*": 3.1}, "one_of_its_routes": "CoCp(CO)2(g) → Co(s) + CCHCC* + 2 CO(g) + 2 H2(g) + C*", "steps": [{"step": "CoCp(CO)2(g) → CoCp(CO)2*", "values": "as above"}, {"step": "CoCp(CO)2* → CoCp(CO)* + CO*", "values": "as above"}, {"step": "CoCp(CO)* → Co(Cp)* + CO*", "values": "as above"}, {"step": "Co(Cp)* → Co* + (Cp)*", "values": "as above"}, {"step": "(Cp)* → CHCHCHCHCH*", "values": "as above"}, {"step": "CHCHCHCHCH* → CHCHCHCHC* + H*", "values": "as above"}, {"step": "CHCHCHCHC* → CHCHCCHC* + H*", "values": "as above"}, {"step": "CHCHCCHC* → CHCCHC* + CH*", "values": "as above"}, {"step": "CHCCHC* → CCHCC* + H*", "values": "as above"}, {"step": "CO* → CO(g)", "times": "2", "values": "as above"}, {"step": "CH* → C* + H*", "values": "as above"}, {"step": "2 H* → H2*, with no saddle by assumption", "times": "2", "values": "as above"}, {"step": "H2* → H2(g)", "times": "2", "values": "as above"}, {"step": "Co* → Co(s)", "values": "as above"}]}, "by_thermodynamics": {"about": "Each reactant's most favourable overall reaction by itself or with the film, whatever its rate, among the calculated solids and this network's gases, by rev-vdW-DF2's free energy at 300 °C.", "CoCp(CO)2": {"reaction": "CoCp(CO)2(g) → Co(s) + 19/4 C(s) + CO2(g) + 5/4 CH4(g)", "electronic energy, and free energy at 200, 300 and 400 °C with each gas at 1 bar, in eV": {"rev-vdW-DF2": [-3.09, -3.58, -3.67, -3.76], "r²SCAN+rVV10": [-3.39, -3.88, -3.97, -4.06], "optB88-vdW": [-3.12, -3.61, -3.7, -3.79], "RPBE": [-2.35, -2.84, -2.94, -3.02]}, "agreement": "The functionals agree on the sign at 300 °C, where they differ by up to 1.03 eV, or 29% of its mean size."}, "O3": {"reaction": "9/4 Co(s) + O3(g) → 3/4 Co3O4(s)", "electronic energy, and free energy at 200, 300 and 400 °C with each gas at 1 bar, in eV": {"rev-vdW-DF2": [-7.45, -6.3, -6.08, -5.86], "r²SCAN+rVV10": [-9.33, -8.19, -7.96, -7.74], "optB88-vdW": [-8.06, -6.91, -6.69, -6.47], "RPBE": [-6.02, -4.87, -4.65, -4.43]}, "agreement": "The functionals agree on the sign at 300 °C, where they differ by up to 3.31 eV, or 52% of its mean size."}}, "decomposition_in_the_gas": {"method": "Single points in Gaussian bases in our DFT code, on PBE0-D3(BJ) structures, for the single steps that a search with the learned potential OrbMol-v2 found likeliest. Saddles have transition-state theory's rates, and bonds that break without one a ceiling, from rejoining at every collision. The rates are for 10 Pa of the vapour in 100 Pa of N2, and are forward ones alone, so less is lost where the products rejoin. Surfaces, chains and routes of several steps aren't counted, and can be far faster. Against 5 measured rates of silanes' and aluminium alkyls' eliminations at high pressure, the rates were off by a mean factor of 18.1 in ωB97M-V, 19.8 in PBE0-D3(BJ) and 86.0 in r²SCAN-D4. As free-energy barriers, in ωB97M-V, 8 differences between them of over 0.2 eV (0.68 on average) were 29% off, and 100% had the right sign. So ωB97M-V missed our pass mark (tenfold, with differences under 50% off and 85% right in sign). No transition metal's rate was checked, nor the slowing at low pressure. These rates aren't in the simulation.", "CoCp(CO)2": {"fastest_at_400_°C": "CoCp(CO)2 → CoCp(CO) + CO", "doubts": ["Some of these results are doubtful; see the notes after them."], "log10 of a ceiling on the calculated channels' forward rate per second at 200, 300 and 400 °C": {"ωB97M-V": [4.1, 5.4, 6.0], "PBE0-D3(BJ)": [2.8, 4.5, 5.5], "r²SCAN-D4": [-2.6, 1.0, 3.4], "ωB97M(2)": [-14.5, -8.8, -4.8], "CCSD(T)": [-1.1, 2.2, 4.2]}, "notes_on_the_results": {"doubts": ["The fastest channel, CoCp(CO)2 → CoCp(CO) + CO, needs a change of spin, so its real rate may be lower by many powers of ten.", "ωB97M-V's energy of CoCp(CO)2 → CoCp(CO) + CO is 66 kJ/mol below CCSD(T)'s 187 (both electronic), so the main value is unsure.", "The energy of CoCp(CO)2 → CoCp(CO) + CO by ωB97M(2) lies 108 kJ/mol outside the other functionals' 121 to 201 (all electronic). Either side may be wrong."]}}, "O3": {"fastest_at_400_°C": "O3 → O2 + O", "log10 of a ceiling on the calculated channels' forward rate per second at 200, 300 and 400 °C": {"ωB97M-V": [0.5, 1.8, 2.7], "PBE0-D3(BJ)": [0.5, 1.8, 2.7], "r²SCAN-D4": [-1.4, 0.2, 1.4], "ωB97M(2)": [0.3, 1.6, 2.5], "CCSD(T)": [-1.6, 0.1, 1.3]}}}}, "simulated_growth": {"about": "Simulated every 25 °C. Growth is the metal's atoms a nm² in the last cycle, and counts from 0.15. It's unlimited, as in chemical vapour deposition, if it's over 30 or if a dose of the precursor by itself still deposits over a quarter as much after 200 to 1,900 s of it, on the shared steps, which lack any traps or routes that this cycle's add. That deposit may then still be changing, by tenfold or more. What one reactant deposits otherwise is named at about that share, and etching is a net loss of the metal. Such rates assume an endless supply of gas. Self-limited growth needn't be saturated, since the cycle may clear the residues that stop a reactant by itself. A window is where growth is self-limited, the metal's share of the deposit is within 9 at.% of the film's, the precursor doesn't go on depositing with its residues, and no foreign solid is named. One is named only if it's favoured at the end of every dose (in unlimited growth, of the precursor's), among the elements and the incomplete set of compounds, nearly all binary, that were calculated. The face also has to hold over one atom a nm² of each of its foreign elements, even if only in whole ligands, so a solid may be favoured within a window too. Of several, the one that gains most for each of its atoms is named, though another may be more stable. All four functionals put every checked deposition from a halide, a carbonyl or RuO4 too far uphill, by about half of its enthalpy's mean size, so a lack of growth, or etching, may be false even where they agree.", "doubt": "With O2 or O3 alone, all 12 checked published processes of Co, Cu, Ni and W gave oxides, which can't grow in these cycles, so the growth of metallic Co is probably false. With no Hubbard U, rev-vdW-DF2 forms CoO from its elements with a static energy of -1.58 eV, 32% less in size than r²SCAN+rVV10's -2.33, so it may miss an oxide. The precursor's carbon has no sink in the model's main runs, so any that stays shuts the face, and limits the growth by assumption. A lack of deposition by the precursor alone, or a window's upper end, is therefore no sign that it's stable. In the other limit, if its carbon can also become graphite with no barrier, which may be too easy, the precursor alone first goes on depositing at 225 °C in rev-vdW-DF2. Only bare C atoms and chains become graphite, so any other fragments can jam the face, and delay that by over 100 K. CoO leaves as fast as its vapour pressure in the model allows at 650 °C in RPBE. That rate is an upper bound, and the pressure can be several powers of ten off, so any etching, onset or end of growth there is unsure. Whether rev-vdW-DF2 has a window rests on which adsorbates are assumed to crowd each other.", "rev-vdW-DF2": {"outcomes": {"50 to 175 °C": "no growth of Co, with solid Co3O4 favoured", "200 to 650 °C": "self-limited growth"}, "°C": [100, 150, 200, 250, 300, 350, 400], "Co in a cycle": [0, 0, 3.8, 4.2, 3.8, 4.0, 4.0], "Co from the precursor alone, with no sink for its carbon": [0, 0, 0, 0, 0, 0, 0], "Co from the precursor alone, if its residues can form solids, and its carbon graphite, with no barrier": [0, 0, 0.018, 4.1, 6.5, 16, 150], "C left in broken ligands by its first dose": [9.5, 17, 17, 17, 16, 16, 16], "at_175_°C_where_the_cycles_give_no_growth": {"left_on_each_nm2": {"O*": 16, "CoO(Cp)*": 2.5, "CCHCC*": 0.98}}}, "r²SCAN+rVV10": {"outcomes": {"50 to 200 °C": "no growth of Co, with solid Co3O4 favoured", "225 °C": "self-limited growth, with solid C favoured", "250 to 275 °C": "no growth of Co, with solid Co3O4 favoured", "300 °C": "self-limited growth, with solid Co3O4 favoured", "325 to 650 °C": "self-limited growth"}, "°C": [100, 150, 200, 250, 300, 350, 400], "Co in a cycle": [0, 0, 0, 0, 3.3, 6.0, 4.0], "Co from the precursor alone, with no sink for its carbon": [0, 0, 0, 0, 0, 0, 0], "Co from the precursor alone, if its residues can form solids, and its carbon graphite, with no barrier": [0, 0, 0, 0.029, 6.4, 10, 55], "C left in broken ligands by its first dose": [11, 18, 18, 18, 17, 17, 17], "at_200_°C_where_the_cycles_give_no_growth": {"left_on_each_nm2": {"O*": 19, "CoO(Cp)*": 3.2}}}, "optB88-vdW": {"outcomes": {"50 to 200 °C": "no growth of Co, with solid Co3O4 favoured", "225 to 325 °C": "self-limited growth, with solid Co3O4 favoured", "350 to 650 °C": "self-limited growth"}, "°C": [100, 150, 200, 250, 300, 350, 400], "Co in a cycle": [0, 0, 0, 4.2, 3.9, 4.2, 4.2], "Co from the precursor alone, with no sink for its carbon": [0, 0, 0, 0, 0, 0, 0], "Co from the precursor alone, if its residues can form solids, and its carbon graphite, with no barrier": [0, 0, 0, 0.14, 4.4, 17, 150], "C left in broken ligands by its first dose": [10, 17, 17, 17, 17, 16, 16], "at_200_°C_where_the_cycles_give_no_growth": {"left_on_each_nm2": {"O*": 16, "CoO(Cp)*": 3.0, "CCHCHCHC*": 0.14, "CCHCC*": 0.13}}}, "RPBE": {"outcomes": {"50 to 325 °C": "no growth of Co, with solid Co3O4 favoured", "350 to 650 °C": "self-limited growth"}, "°C": [100, 150, 200, 250, 300, 350, 400], "Co in a cycle": [0, 0, 0, 0, 0, 2.5, 2.7], "Co from the precursor alone, with no sink for its carbon": [0, 0.023, 0.014, 0.015, 0, 0, 0], "Co from the precursor alone, if its residues can form solids, and its carbon graphite, with no barrier": [0, 0.023, 0.014, 0.079, 0.82, 3.6, 32], "C left in broken ligands by its first dose": [0.02, 1.2, 10, 8.2, 7.4, 8.8, 9.8], "at_325_°C_where_the_cycles_give_no_growth": {"left_on_each_nm2": {"O*": 11, "CoO(Cp)*": 3.2}}}, "rev-vdW-DF2, if every adsorbate crowds every other": {"50 to 75 °C": "no growth of Co, with solid Co3O4 favoured", "100 to 275 °C": "no growth of Co, with solid C favoured", "300 to 325 °C": "no growth of Co, with solid Co3O4 favoured", "350 to 375 °C": "self-limited growth, with solid C favoured", "400 to 625 °C": "no growth of Co, with solid Co3O4 favoured", "650 °C": "self-limited growth"}}, "one_simulated_cycle": {"about": "Cycle 3 of rev-vdW-DF2's simulation at 300 °C, on each nm². Only the largest amounts are given.", "doses": [{"dose": "CoCp(CO)2", "gases_given_off_less_taken_up": {"CO2(g)": 7.3, "H2(g)": 7.0, "CoCp(CO)2(g)": -3.8, "CO(g)": 2.1, "CpH(g)": 0.33, "C2H2(g)": 0.16, "H2O(g)": 0.11}, "left_after_its_purge": {"C*": 5.5, "O*": 4.8, "CCHCC*": 2.3}}, {"dose": "O3", "gases_given_off_less_taken_up": {"O2(g)": 24000000, "O3(g)": -16000000, "CO2(g)": 15, "H2(g)": 0.88, "H2O(g)": 0.31}, "left_after_its_purge": {"O*": 14}}]}, "simulated_window_up_to_400_°C": {"rev-vdW-DF2": "200 to 400 °C", "r²SCAN+rVV10": "325 to 400 °C", "optB88-vdW": "350 to 400 °C", "RPBE": "350 to 400 °C", "agreement": "All have one, and share 350 to 400 °C.", "rev-vdW-DF2, if every adsorbate crowds every other": "none", "what the precursor's own deposition leaves of each window if its carbon can also become graphite with no barrier": {"rev-vdW-DF2": "200 °C", "r²SCAN+rVV10": "none", "optB88-vdW": "none", "RPBE": "none"}, "caveat": "Within rev-vdW-DF2's window, a long dose of the precursor by itself favours solid C. It might go on decomposing on that solid, which the model can't show, so a real window may end far lower.", "solids_within_a_cycle": "At 300 °C rev-vdW-DF2 favours solid C after CoCp(CO)2, by 0.99 eV an atom; and Co3O4 after O3, by 0.84 eV an atom. The model keeps such atoms on top, for another dose to remove, so a real film may be less pure, or that solid.", "self-limited growth, without the window's other conditions": {"rev-vdW-DF2": "200 to 400 °C", "r²SCAN+rVV10": "225 and 300 to 400 °C", "optB88-vdW": "225 to 400 °C", "RPBE": "350 to 400 °C"}}}